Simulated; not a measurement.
{"material": "Si₀.₄₆₈₇₅Ge₀.₅₃₁₂₅/Si₀.₂₈₁₂₅Ge₀.₇₁₈₇₅ on Si₀.₂₅Ge₀.₇₅(001)", "family": "junctions of silicon, germanium and tin", "design": {"substrate": "Si0.25Ge0.75", "face": "001", "first": "Si0.46875Ge0.53125", "second": "Si0.28125Ge0.71875"}, "junction": "Si₀.₄₆₈₇₅Ge₀.₅₃₁₂₅/Si₀.₂₈₁₂₅Ge₀.₇₁₈₇₅ on Si₀.₂₅Ge₀.₇₅(001)", "substrate": "Si0.25Ge0.75", "face": "001", "method": "VASP. Each layer is strained to the substrate's lattice and relaxed in r²SCAN+rVV10. Its band edges are HSE06's, plus the shift that spin–orbit coupling gives the valence edge in r²SCAN. A superlattice of the two, relaxed in r²SCAN, lines them up. An alloy's conduction edge is the centre of its lowest unfolded valley. Its valence edge comes from the centre of its cell's three top levels, split again by the standard three-band formula, with its parents' calculated splitting under this strain and the cell's own strength of spin–orbit coupling.", "check_against_measurements": {"summary": "Against 19 measured junctions on (001), the barrier for holes missed by 0.10 eV on average, which passed narrowly. Most were measured by only one laboratory each, 17 have pure silicon as one side, and only three differ in tin, by up to 10%. The four barriers for electrons all join silicon to alloys with at most 35% germanium, so those in germanium-rich or tin alloys are unchecked, as are junctions of germanium with its tin alloys, the (110) face and the gaps.", "properties": {"barrier for holes": {"bar": "met", "least_change_taken_as_resolved": "0.2 eV"}, "barrier for electrons": {"bar": "missed, with only four measured junctions against the six needed, though those were 0.05 eV off on average", "least_change_taken_as_resolved": "0.2 eV"}}}, "limits": "The atoms are at rest and the interfaces abrupt. Each layer is taken as coherent and uniform, whether or not it could be grown so. This method's gaps are mostly too small, by up to about 0.3 eV in cubic III–V compounds, 0.5 in cubic II–VI ones and 0.9 in ZnO, so it can close a narrow gap that is really open. Against the centre of the top levels in cells of 256 atoms, in r²SCAN without spin–orbit coupling, an alloy's valence edge was mostly within 0.04 eV, but up to 0.12 too low in alloys of very unlike anions, whose highest, partly localised level lay up to 0.18 above it. The small cell also mixes the valleys, so the conduction edge can lie 0.3 eV above the cell's lowest level, and is then uncertain by about 0.1.", "definition": "A barrier is the step in energy that a carrier meets in passing from the first layer into the second, as the mean of the superlattice's two interfaces. For electrons it is the second layer's conduction edge less the first's, and for holes the first layer's valence edge less the second's.", "barriers_eV": {"HSE06": {"electrons": 0.197, "holes": -0.081}, "HSE06 with spin–orbit coupling": {"electrons": 0.197, "holes": -0.117}}, "alignment_as_calculated": "of type II, with electrons in the first layer and holes in the second, whose edges lie 0.72 eV apart, though its smaller barrier is near enough to zero for the method's error to change the type", "first_layer": {"material": "Si0.46875Ge0.53125", "cell": "one special quasirandom structure of 32 atoms", "unstrained_a_by_Vegards_law_A": 5.548, "mean_strain_in_plane_percent": 0.87, "strain_along_growth_axis_percent": -0.9, "mean_tensile_stress_in_plane_GPa": 1.6, "mean_bond_lengths_A": {"Ge–Ge": 2.448, "Si–Ge": 2.405, "Si–Si": 2.369}, "band_gap_eV": {"HSE06": 0.871, "HSE06 with spin–orbit coupling": 0.836}, "HSE06_valleys_above_conduction_edge_eV": {"Δ": [0.2, 0.2, 0.0], "X": [0.32, 0.3, 0.14], "L": [0.43, 0.44, 0.44, 0.45], "Γ": [1.35]}, "splitting_of_top_two_valence_bands_from_its_parents_under_this_strain_eV": 0.087, "small_cells_own_highest_level_above_the_valence_edge_eV": -0.002, "structure_before_relaxing": {"cell_A": [[7.914, 0.0, 0.0], [0.0, 7.914, 0.0], [0.0, 0.0, 11.007]], "symbols": ["Ge", "Ge", "Ge", "Ge", "Si", "Si", "Si", "Ge", "Ge", "Si", "Ge", "Ge", "Si", "Ge", "Ge", "Ge", "Ge", "Si", "Si", "Si", "Si", "Ge", "Si", "Si", "Ge", "Ge", "Ge", "Si", "Si", "Si", "Ge", "Si"], "positions_A": [[0.0, 0.0, 0.688], [1.978, 0.0, 2.064], [1.978, 1.978, 3.44], [0.0, 1.978, 4.815], [0.0, 0.0, 6.191], [1.978, 0.0, 7.567], [1.978, 1.978, 8.943], [0.0, 1.978, 10.319], [0.0, 3.957, 0.688], [1.978, 3.957, 2.064], [1.978, 5.935, 3.44], [0.0, 5.935, 4.815], [0.0, 3.957, 6.191], [1.978, 3.957, 7.567], [1.978, 5.935, 8.943], [0.0, 5.935, 10.319], [3.957, 0.0, 0.688], [5.935, 0.0, 2.064], [5.935, 1.978, 3.44], [3.957, 1.978, 4.815], [3.957, 0.0, 6.191], [5.935, 0.0, 7.567], [5.935, 1.978, 8.943], [3.957, 1.978, 10.319], [3.957, 3.957, 0.688], [5.935, 3.957, 2.064], [5.935, 5.935, 3.44], [3.957, 5.935, 4.815], [3.957, 3.957, 6.191], [5.935, 3.957, 7.567], [5.935, 5.935, 8.943], [3.957, 5.935, 10.319]]}, "structure_after_relaxing": {"cell_A": [[7.914, 0.0, 0.0], [0.0, 7.914, 0.0], [0.0, 0.0, 10.996]], "symbols": ["Ge", "Ge", "Ge", "Ge", "Si", "Si", "Si", "Ge", "Ge", "Si", "Ge", "Ge", "Si", "Ge", "Ge", "Ge", "Ge", "Si", "Si", "Si", "Si", "Ge", "Si", "Si", "Ge", "Ge", "Ge", "Si", "Si", "Si", "Ge", "Si"], "positions_A": [[-0.034, 0.014, 0.711], [1.995, 0.004, 2.068], [2.009, 2.009, 3.458], [-0.027, 1.978, 4.831], [0.024, 0.012, 6.218], [1.994, 0.031, 7.533], [2.009, 1.951, 8.911], [0.0, 1.979, 10.253], [0.026, 3.944, 0.711], [1.995, 3.952, 2.067], [2.009, 5.904, 3.46], [-0.001, 5.935, 4.868], [-0.032, 3.944, 6.218], [1.994, 3.926, 7.532], [2.01, 5.966, 8.912], [-0.004, 5.936, 10.306], [3.992, 0.012, 0.652], [5.918, 0.03, 2.088], [5.904, 1.95, 3.458], [3.982, 1.978, 4.83], [3.933, 0.011, 6.164], [5.921, 0.026, 7.539], [5.905, 2.006, 8.912], [3.957, 1.979, 10.255], [3.929, 3.946, 0.652], [5.918, 3.927, 2.089], [5.905, 5.966, 3.459], [3.958, 5.935, 4.862], [3.99, 3.945, 6.164], [5.921, 3.93, 7.539], [5.904, 5.905, 8.913], [3.961, 5.936, 10.303]]}}, "second_layer": {"material": "Si0.28125Ge0.71875", "cell": "one special quasirandom structure of 32 atoms", "unstrained_a_by_Vegards_law_A": 5.589, "mean_strain_in_plane_percent": 0.13, "strain_along_growth_axis_percent": -0.29, "mean_tensile_stress_in_plane_GPa": 0.4, "mean_bond_lengths_A": {"Ge–Ge": 2.442, "Si–Ge": 2.402, "Si–Si": 2.368}, "band_gap_eV": {"HSE06": 0.987, "HSE06 with spin–orbit coupling": 0.917}, "HSE06_valleys_above_conduction_edge_eV": {"Δ": [0.07, 0.06, 0.0], "X": [0.2, 0.16, 0.09], "L": [0.17, 0.17, 0.14, 0.16], "Γ": [0.79]}, "splitting_of_top_two_valence_bands_from_its_parents_under_this_strain_eV": 0.011, "small_cells_own_highest_level_above_the_valence_edge_eV": 0.002, "structure_before_relaxing": {"cell_A": [[7.914, 0.0, 0.0], [0.0, 7.914, 0.0], [0.0, 0.0, 11.165]], "symbols": ["Si", "Si", "Si", "Ge", "Ge", "Si", "Ge", "Ge", "Ge", "Ge", "Ge", "Si", "Ge", "Ge", "Ge", "Si", "Ge", "Si", "Ge", "Ge", "Ge", "Ge", "Ge", "Ge", "Si", "Ge", "Ge", "Ge", "Ge", "Ge", "Ge", "Si"], "positions_A": [[0.0, 0.0, 0.698], [1.978, 0.0, 2.093], [1.978, 1.978, 3.489], [0.0, 1.978, 4.885], [0.0, 0.0, 6.28], [1.978, 0.0, 7.676], [1.978, 1.978, 9.071], [0.0, 1.978, 10.467], [0.0, 3.957, 0.698], [1.978, 3.957, 2.093], [1.978, 5.935, 3.489], [0.0, 5.935, 4.885], [0.0, 3.957, 6.28], [1.978, 3.957, 7.676], [1.978, 5.935, 9.071], [0.0, 5.935, 10.467], [3.957, 0.0, 0.698], [5.935, 0.0, 2.093], [5.935, 1.978, 3.489], [3.957, 1.978, 4.885], [3.957, 0.0, 6.28], [5.935, 0.0, 7.676], [5.935, 1.978, 9.071], [3.957, 1.978, 10.467], [3.957, 3.957, 0.698], [5.935, 3.957, 2.093], [5.935, 5.935, 3.489], [3.957, 5.935, 4.885], [3.957, 3.957, 6.28], [5.935, 3.957, 7.676], [5.935, 5.935, 9.071], [3.957, 5.935, 10.467]]}, "structure_after_relaxing": {"cell_A": [[7.914, 0.0, 0.0], [0.0, 7.914, 0.0], [0.0, 0.0, 11.145]], "symbols": ["Si", "Si", "Si", "Ge", "Ge", "Si", "Ge", "Ge", "Ge", "Ge", "Ge", "Si", "Ge", "Ge", "Ge", "Si", "Ge", "Si", "Ge", "Ge", "Ge", "Ge", "Ge", "Ge", "Si", "Ge", "Ge", "Ge", "Ge", "Ge", "Ge", "Si"], "positions_A": [[0.004, -0.022, 0.724], [1.951, 0.013, 2.084], [1.977, 1.952, 3.439], [0.03, 1.969, 4.843], [0.031, -0.029, 6.27], [1.979, -0.013, 7.675], [1.974, 1.949, 9.043], [0.004, 1.942, 10.475], [0.009, 3.98, 0.674], [2.001, 3.941, 2.084], [1.952, 5.961, 3.471], [0.005, 5.942, 4.864], [0.004, 3.984, 6.234], [1.969, 3.97, 7.673], [1.979, 5.967, 9.096], [0.009, 5.971, 10.481], [3.953, -0.026, 0.73], [5.963, -0.01, 2.064], [5.936, 1.948, 3.443], [3.927, 1.96, 4.843], [3.927, -0.002, 6.293], [5.936, -0.009, 7.669], [5.94, 1.974, 9.066], [3.952, 1.995, 10.474], [3.948, 3.984, 0.682], [5.914, 3.97, 2.062], [5.963, 5.968, 3.478], [3.953, 5.952, 4.864], [3.952, 3.957, 6.257], [5.944, 3.966, 7.668], [5.935, 5.94, 9.119], [3.948, 5.923, 10.481]]}}, "superlattice_before_relaxing": {"cell_A": [[7.914, 0.0, 0.0], [0.0, 7.914, 0.0], [0.0, 0.0, 33.212]], "symbols": ["Ge", "Ge", "Ge", "Ge", "Si", "Si", "Si", "Ge", "Ge", "Si", "Ge", "Ge", "Si", "Ge", "Ge", "Ge", "Ge", "Si", "Si", "Si", "Si", "Ge", "Si", "Si", "Ge", "Ge", "Ge", "Si", "Si", "Si", "Ge", "Si", "Ge", "Ge", "Ge", "Ge", "Ge", "Si", "Ge", "Ge", "Ge", "Si", "Si", "Si", "Ge", "Ge", "Ge", "Si", "Si", "Si", "Si", "Ge", "Ge", "Si", "Ge", "Ge", "Ge", "Ge", "Ge", "Si", "Ge", "Ge", "Ge", "Si", "Ge", "Si", "Ge", "Ge", "Ge", "Ge", "Ge", "Ge", "Si", "Ge", "Ge", "Ge", "Ge", "Ge", "Ge", "Si", "Si", "Si", "Si", "Ge", "Ge", "Ge", "Ge", "Si", "Ge", "Si", "Ge", "Ge", "Si", "Ge", "Ge", "Ge"], "positions_A": [[7.879, 0.014, 0.711], [1.995, 0.004, 2.068], [2.009, 2.009, 3.458], [7.886, 1.978, 4.831], [0.024, 0.012, 6.218], [1.994, 0.031, 7.533], [2.009, 1.951, 8.911], [0.0, 1.979, 10.253], [0.026, 3.944, 0.711], [1.995, 3.952, 2.067], [2.009, 5.904, 3.46], [7.913, 5.935, 4.868], [7.882, 3.944, 6.218], [1.994, 3.926, 7.532], [2.01, 5.966, 8.912], [7.91, 5.936, 10.306], [3.992, 0.012, 0.652], [5.918, 0.03, 2.088], [5.904, 1.95, 3.458], [3.982, 1.978, 4.83], [3.933, 0.011, 6.164], [5.921, 0.026, 7.539], [5.905, 2.006, 8.912], [3.957, 1.979, 10.255], [3.929, 3.946, 0.652], [5.918, 3.927, 2.089], [5.905, 5.966, 3.459], [3.958, 5.935, 4.862], [3.99, 3.945, 6.164], [5.921, 3.93, 7.539], [5.904, 5.905, 8.913], [3.961, 5.936, 10.303], [7.879, 0.014, 11.707], [1.995, 0.004, 13.063], [2.009, 2.009, 14.454], [7.886, 1.978, 15.827], [0.026, 3.944, 11.707], [1.995, 3.952, 13.063], [2.009, 5.904, 14.456], [7.913, 5.935, 15.864], [3.992, 0.012, 11.648], [5.918, 0.03, 13.084], [5.904, 1.95, 14.453], [3.982, 1.978, 15.826], [3.929, 3.946, 11.648], [5.918, 3.927, 13.085], [5.905, 5.966, 14.455], [3.958, 5.935, 15.858], [0.004, 7.892, 17.218], [1.951, 0.013, 18.578], [1.977, 1.952, 19.933], [0.03, 1.969, 21.337], [0.031, 7.885, 22.764], [1.979, 7.901, 24.169], [1.974, 1.949, 25.537], [0.004, 1.942, 26.969], [0.009, 3.98, 17.168], [2.001, 3.941, 18.578], [1.952, 5.961, 19.965], [0.005, 5.942, 21.358], [0.004, 3.984, 22.728], [1.969, 3.97, 24.167], [1.979, 5.967, 25.59], [0.009, 5.971, 26.975], [3.953, 7.888, 17.223], [5.963, 7.903, 18.558], [5.936, 1.948, 19.937], [3.927, 1.96, 21.337], [3.927, 7.912, 22.787], [5.936, 7.904, 24.163], [5.94, 1.974, 25.56], [3.952, 1.995, 26.968], [3.948, 3.984, 17.176], [5.914, 3.97, 18.556], [5.963, 5.968, 19.972], [3.953, 5.952, 21.358], [3.952, 3.957, 22.751], [5.944, 3.966, 24.162], [5.935, 5.94, 25.613], [3.948, 5.923, 26.975], [0.004, 7.892, 28.363], [1.951, 0.013, 29.723], [1.977, 1.952, 31.078], [0.03, 1.969, 32.482], [0.009, 3.98, 28.313], [2.001, 3.941, 29.723], [1.952, 5.961, 31.11], [0.005, 5.942, 32.503], [3.953, 7.888, 28.369], [5.963, 7.903, 29.703], [5.936, 1.948, 31.083], [3.927, 1.96, 32.482], [3.948, 3.984, 28.321], [5.914, 3.97, 29.701], [5.963, 5.968, 31.117], [3.953, 5.952, 32.503]]}, "superlattice_after_relaxing": {"cell_A": [[7.914, 0.0, 0.0], [0.0, 7.914, 0.0], [0.0, 0.0, 33.212]], "symbols": ["Ge", "Ge", "Ge", "Ge", "Si", "Si", "Si", "Ge", "Ge", "Si", "Ge", "Ge", "Si", "Ge", "Ge", "Ge", "Ge", "Si", "Si", "Si", "Si", "Ge", "Si", "Si", "Ge", "Ge", "Ge", "Si", "Si", "Si", "Ge", "Si", "Ge", "Ge", "Ge", "Ge", "Ge", "Si", "Ge", "Ge", "Ge", "Si", "Si", "Si", "Ge", "Ge", "Ge", "Si", "Si", "Si", "Si", "Ge", "Ge", "Si", "Ge", "Ge", "Ge", "Ge", "Ge", "Si", "Ge", "Ge", "Ge", "Si", "Ge", "Si", "Ge", "Ge", "Ge", "Ge", "Ge", "Ge", "Si", "Ge", "Ge", "Ge", "Ge", "Ge", "Ge", "Si", "Si", "Si", "Si", "Ge", "Ge", "Ge", "Ge", "Si", "Ge", "Si", "Ge", "Ge", "Si", "Ge", "Ge", "Ge"], "positions_A": [[7.887, -0.017, 0.689], [1.978, -0.005, 2.088], [1.998, 2.013, 3.456], [7.888, 1.98, 4.843], [0.025, 0.012, 6.222], [1.996, 0.031, 7.53], [2.009, 1.95, 8.905], [-0.0, 1.978, 10.248], [0.024, 3.975, 0.681], [1.983, 3.961, 2.064], [2.004, 5.898, 3.475], [7.911, 5.932, 4.88], [7.881, 3.943, 6.225], [1.995, 3.926, 7.53], [2.01, 5.966, 8.908], [7.909, 5.936, 10.304], [3.984, 0.012, 0.709], [5.936, 0.028, 2.093], [5.918, 1.95, 3.458], [3.982, 1.978, 4.818], [3.933, 0.013, 6.158], [5.919, 0.027, 7.537], [5.905, 2.007, 8.907], [3.957, 1.982, 10.246], [3.932, 3.946, 0.675], [5.93, 3.928, 2.088], [5.911, 5.965, 3.464], [3.961, 5.933, 4.863], [3.992, 3.943, 6.16], [5.92, 3.928, 7.537], [5.903, 5.903, 8.909], [3.96, 5.932, 10.297], [7.876, 0.016, 11.706], [2.005, 0.007, 13.045], [2.016, 1.997, 14.455], [7.884, 1.941, 15.809], [0.028, 3.941, 11.703], [1.993, 3.948, 13.066], [2.014, 5.915, 14.44], [7.919, 5.971, 15.837], [3.994, 0.013, 11.63], [5.907, 0.03, 13.079], [5.897, 1.949, 14.451], [3.984, 1.994, 15.836], [3.927, 3.944, 11.647], [5.92, 3.926, 13.081], [5.9, 5.966, 14.45], [3.953, 5.918, 15.849], [0.005, 7.923, 17.236], [1.956, 0.028, 18.579], [1.982, 1.953, 19.944], [0.032, 1.968, 21.341], [0.034, 7.882, 22.764], [1.977, 7.9, 24.173], [1.973, 1.948, 25.538], [0.006, 1.941, 26.972], [-0.009, 3.946, 17.194], [2.008, 3.925, 18.568], [1.954, 5.96, 19.947], [0.008, 5.944, 21.349], [0.005, 3.987, 22.726], [1.968, 3.973, 24.171], [1.978, 5.97, 25.594], [0.01, 5.974, 26.977], [3.952, 7.915, 17.21], [5.958, 7.911, 18.558], [5.931, 1.942, 19.954], [3.924, 1.959, 21.351], [3.923, 7.909, 22.794], [5.937, 7.902, 24.166], [5.941, 1.976, 25.562], [3.95, 1.994, 26.972], [3.966, 3.954, 17.168], [5.906, 3.961, 18.579], [5.959, 5.973, 19.971], [3.948, 5.953, 21.357], [3.951, 3.96, 22.755], [5.945, 3.97, 24.164], [5.936, 5.94, 25.62], [3.947, 5.925, 26.979], [0.003, 7.89, 28.364], [1.947, 0.01, 29.724], [1.975, 1.946, 31.073], [0.027, 1.976, 32.473], [0.016, 3.984, 28.311], [2.001, 3.947, 29.734], [1.949, 5.971, 31.129], [-0.007, 5.938, 32.518], [3.954, 7.886, 28.376], [5.967, 7.902, 29.706], [5.94, 1.96, 31.066], [3.931, 1.962, 32.459], [3.942, 3.987, 28.32], [5.915, 3.973, 29.683], [5.967, 5.957, 31.111], [3.965, 5.952, 32.506]]}, "run_times": ["r²SCAN+rVV10 relaxation of a strained layer in VASP, 2 runs (32 atoms): 1,174 to 1,585 s each on 16 vCPUs (AMD EPYC, Intel Xeon).", "r²SCAN and HSE06 levels of a strained layer in VASP, 2 runs (32 atoms): 2,152 to 3,224 s each on 16 vCPUs (AMD EPYC).", "r²SCAN levels of a strained layer, without and with spin–orbit coupling, in VASP, 2 runs (32 atoms): 581 to 714 s each on 16 vCPUs (Intel Xeon).", "r²SCAN relaxation of the superlattice in VASP (96 atoms): 1,092 s on 60 vCPUs (AMD EPYC)."]}